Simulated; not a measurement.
{"formula": "KTl2YBr6", "space_group": "R3", "property": "band gap", "method": {"name": "HSE06, without phonons or spin–orbit coupling, but for the values that name the coupling", "program": "dft", "known_error": "In our tests on ten halides of Tl or Pb, HSE06 without spin–orbit coupling missed the measured gap by 0.3 eV on average, either way."}, "notes": ["The change that spin–orbit coupling makes to the gap is from HSE06 made self-consistent with it.", "In our tests on five halides of Tl or Pb, HSE06's gap with the coupling was 0.4 to 1.0 eV narrower than the measured one.", "Coordinates of k are in the reciprocal axes of the conventional cell."], "values": {"band_gap_eV": 4.89, "gap_type": "indirect, but nearly direct", "valence_top_at": "zone-boundary point k = (0, 0, 1.5)", "conduction_bottom_at": "zone-boundary point k = (0, 0.5, 1)", "least_direct_gap_eV": 4.92, "least_direct_gap_at": "zone-boundary point k = (0, 0, 1.5)", "band_gap_with_spin_orbit_eV": 4.48, "gap_type_with_spin_orbit": "indirect", "least_direct_gap_with_spin_orbit_eV": 4.56}, "structure": {"cell": {"a": 8.13, "c": 19.047}, "sites": [["K", "3a", 0, 0, 0], ["Tl", "3a", 0, 0, 0.2184], ["Tl", "3a", 0, 0, 0.733], ["Y", "3a", 0, 0, 0.5101], ["Br", "9b", 0.0232, 0.7412, 0.601], ["Br", "9b", 0.077, 0.3517, 0.0994]], "relaxed_in": "r²SCAN+rVV10", "starting_structure": "a calculated one from the Alexandria database"}, "ground_state": {"method": "r²SCAN+rVV10", "program": "dft", "energy_above_hull_meV_per_atom": 46, "band_gap_eV": 4.33, "band_gap_with_spin_orbit_eV": 3.91, "magnetic_order": "none"}, "run_times": {"this_property": ["HSE06 single point with band energies, 2 runs (10 atoms, 16 k-points, bands at 3 k-points): 14 to 17 s each on 16 vCPUs (AMD EPYC).", "HSE06+SOC single point with band energies (10 atoms, 16 k-points, bands at 3 k-points): 1.9 min on 16 vCPUs (AMD EPYC).", "Together these used 38 vCPU-minutes."]}}